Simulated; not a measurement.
{"step": "Ti(CH3)Cl3* + Al* → Ti(CH3)Cl2* + AlCl*", "covered_by": "Al*, 24 in the cell, or 17.5 a nm²", "face": "γ-TiAl(110)", "about": "Part of a network of reactions for the thermal atomic layer deposition of TiAl on itself. The slab was cut from the crystal at rev-vdW-DF2's lattice (a = 2.808, c = 4.064 Å), and is 8.4 Å thick, with its lowest 57% of atoms held and Al outermost. Its indices are those of the usual four-atom cell, whose a is √2 times that one. In rev-vdW-DF2 it had the lowest surface energy, by only 1 to 3%, of 8 endings of 5 low-index faces that aren't polar, each in its smallest cell, at chemical potentials midway between those of the film's equilibria with its two neighbouring solids. In rev-vdW-DF2's tests of this slab with Cl, CO and an adatom, a finer k-mesh than the energies' moved an energy of adsorption by up to 0.02 eV (1.3%), a wider cell (where the site was the same) by 0.02 eV (1.4%), and more held layers by 0.09 eV (6.0%), where the percentages are of those energies' mean size. The film is taken to be this form of the crystal, though it may grow in another, or be amorphous. The clean slab has no moment in rev-vdW-DF2, but r²SCAN+rVV10 has a magnetic state that is 5 meV an atom lower, which isn't used.", "method": "Plane-wave PAW DFT in our DFT code. rev-vdW-DF2 made the structures and vibrations, from starts that learned potentials proposed, and r²SCAN+rVV10, optB88-vdW and RPBE are single points on those structures. optB88-vdW is close kin to rev-vdW-DF2, so their agreement shows little. RPBE has no dispersion, so it binds large fragments too weakly, to the slab and to each other. A star marks what is adsorbed. Energies are electronic, with no zero-point energy unless they say so. PET-MAD ran with D3 dispersion. The slab is Al48Ti36, with its lowest 48 atoms held, in a cell of 1.37 nm² by 30 Å, with a dipole correction. Its k-mesh is 2×2 shifted for structures and 3×3 for energies, which are extrapolated from a Gaussian smearing of 0.2 eV. Each energy had a search for lower electronic states. rev-vdW-DF2's also tested for a magnet, and the other methods have spin only where it found one. In a bond or a structure the slab's atoms are marked (s) and the layer's (l), and z is from the slab's highest atom under the layer alone. Atoms count as bonded within 1.22 times the sum of their covalent radii plus 0.1 Å, and hollows of different stacking aren't told apart. Wavenumbers are with the slab held still, so by the reduced mass the stretch of a bond to one of its atoms is too low, by up to about half where that atom is much the lighter. The layer is held still too, so the stretch of a heavy atom's bond to one of its light atoms can be several times too low. The layer serves as the surface. Its atoms stay near their places in the lowest arrangement found in which all touch the slab, and none of the slab's moves by over about 1.8 Å. Each energy is taken against that layer alone. Whatever the equation names is added to the whole layer. Whether such a layer would form, or last at a process's temperature, isn't tested here. Each reactant and product is at its lowest found, in a cell of its own with the whole layer. But Ti(CH3)Cl3* was sought by landing the free molecule, so a lower form may lie behind a barrier. A path may pass through such a form, and the values still count from the given one.", "the_layer_alone_in_rev-vdW-DF2": {"copies_by_their_bonds": {"Al to 4 Al and 1 Ti": 12, "Al to 1 Al": 12}, "contacts_of_bonding_length_between_copies": {"Al–Al": 72}}, "search": "The learned potential PET-MAD began 18 scans and 40 guesses with the bonds half made, and refined the lowest. DFT tried 1 of its lowest paths, and a lower one may exist. Moves between sites are taken to be faster than the step.", "known_errors": ["Against 15 barriers of small molecules on Ru, Rh, Ir and NiAl, derived from measurements (three are those of functionals that match molecular beams, one of them RPBE), the mean absolute error was 0.41 eV (46% of the mean size) in rev-vdW-DF2, 0.50 (55%) in r²SCAN+rVV10, 0.35 (39%) in optB88-vdW and 0.16 (18%) in RPBE. On average rev-vdW-DF2 put the 7 from the gas 0.56 eV (77%) too low, the 5 splittings on the surface 0.29 eV (31%) too low and the 3 recombinations 0.28 eV (22%) too high. In rev-vdW-DF2, 29 differences between them of over 0.2 eV (0.87 on average) were 58% off, and 86% had the right sign. So rev-vdW-DF2 missed our pass mark (0.2 eV and 25%, with differences under 50% off and 85% right in sign). RPBE met it. Trends between faces are barely tested. No measured case had a halogen, a precursor or a large ligand, or was on Mo or a silicide.", "In all 26 whole reactions that were checked against tabulated enthalpies (of metal halides, carbonyls and RuO₄), all four methods put the way from the gaseous precursor to the film too far uphill, by a mean 1.6 to 1.9 eV a molecule (47% to 57% of the mean size). Their spread doesn't show this error, and how it's shared among the steps is unknown.", "That check is of clean faces. Among spectators only two values were checked, water's binding among O on Ru and CO's barrier to burning among O on Rh (with 0.44 of a layer, against the measured 0.5), and the mean absolute error was 0.18 eV (20% of the mean size) in rev-vdW-DF2, 0.33 (37%) in r²SCAN+rVV10, 0.18 (21%) in optB88-vdW and 0.27 (30%) in RPBE. These are too few for a pass.", "A lower arrangement may exist. A fragment that is no step's reactant has seldom had such a start.", "Of 161 random states and tops on covered faces, a search twice as long from another seed found one lower by over 0.1 eV for 29 (18%), by 1.12 eV at most, and only a higher one for 25. It found one for 1 of the 2 that had none.", "In 14 random cases with no spin in the narrower cells, VASP's r²SCAN+rVV10 gave the saddles' heights over their two ends within 0.008 eV of this program's on average (1.0% of their mean size), and 0.04 eV at worst."], "outcome": "On the lowest proposed path DFT couldn't converge this step's saddle, so the barrier is only an estimate, which may be too high or too low. The top is no stationary point: DFT relaxed it with its reacting coordinates held where PET-MAD's path was highest, and with springs on any other bond within the adsorbate that was about to part. ", "top_above_the_reactants_eV": {"clean": {"rev-vdW-DF2": 0.23, "r²SCAN+rVV10": 0.25, "optB88-vdW": 0.24, "RPBE": 0.29}}, "in_rev-vdW-DF2": {"apart": {"Ti(CH3)Cl3*": "no bond to the slab", "Al*": "Al to 5 Al"}, "at_the_top": {"bonds_to_the_slab_Å": {"Al9–Al(l)": [2.67, 2.71, 2.73, 2.74, 2.86]}, "own_bonds_Å": {"Ti1–C2": 2.06, "C2–H3": 1.1, "C2–H4": 1.1, "C2–H5": 1.1, "Ti1–Cl6": 2.21, "Ti1–Cl7": 2.34, "Ti1–Cl8": 2.24, "Cl7–Al9": 2.39}, "bader_charge_e": -0.31, "bader_charges_e": {"Ti1": 1.78, "C2": -0.45, "H3": 0.03, "H4": 0.02, "H5": -0.01, "Cl6": -0.52, "Cl7": -0.75, "Cl8": -0.63, "Al9": 0.22}, "work_function_eV": {"the_layer_alone": 4.44, "with_it": 4.69}, "moment_of_the_cell_μB": 0.21, "wavenumbers_cm-1": "27i 15 23 33 39 57 66 97 108 129 139 166 172 211 252 313 377 401 477 484 518 1086 1340 1349 2901 2989 3006"}}, "notes": ["The equation's Al* is a further atom on the whole layer, which is often bound more weakly than the layer's own, and its coverage isn't the layer's. Handing the same piece to the layer's own atoms is another step, the plain splitting.", "Ti(CH3)Cl3* is bound differently on the clean face (Ti to 4 Al and 1 Ti; C to 1 Al; Cl to 1 Al (×3)), so the two faces' values are of unlike states.", "Ti(CH3)Cl3* is taken as it lands from the gas, with no full bond from its Ti to the slab. A form with one may be much lower, and may be the one in which it lands on another face.", "The two faces' tops are bound in unlike ways, so their difference includes a change of path.", "Where a top lies below the reactants or the products, the barrier is only the rise to the higher of those."], "doubts": ["Some of these results are doubtful; see the notes after them."], "notes_on_the_results": {"doubts": ["The top has a moment, but r²SCAN+rVV10 would make the whole slab a magnet. So that method ran without spin, and its energy includes rev-vdW-DF2's change with spin, of -0.00 eV."]}, "run_times": ["a search for a fragment's layers with the learned potential PET-MAD (114 atoms): 3,559 s on 16 vCPUs (AMD EPYC).", "anneals by molecular dynamics, and relaxations with a learned potential, and not DFT (108 atoms): 106 s on one shared H100.", "relaxations with a learned potential, and not DFT (108 atoms): 1 s on one shared H100.", "rev-vdW-DF2 relaxation of a slab in our DFT code, 2 runs (108 atoms): 40 to 78 s each on 16 vCPUs (AMD EPYC, Intel Xeon).", "rev-vdW-DF2 single point on a slab in our DFT code, with a search for lower electronic states, 4 runs (108 to 117 atoms): 25 to 504 s each on 16 vCPUs (AMD EPYC, Intel Xeon).", "a search for a fragment's poses with the learned potential PET-MAD (116 atoms): 544 s on 16 vCPUs (AMD EPYC).", "a search for a step's saddles with the learned potential PET-MAD (117 atoms): 2,382 s on 16 vCPUs (AMD EPYC).", "rev-vdW-DF2 search for a saddle and its ends in our DFT code, with the learned potential PET-MAD choosing the steps (117 atoms): 4,451 s on 16 vCPUs (Intel Xeon).", "r²SCAN+rVV10 single point on a slab in our DFT code, with a search for lower electronic states, 2 runs (108 to 117 atoms): 521 to 761 s each on 16 vCPUs (Intel Xeon).", "optB88-vdW single point on a slab in our DFT code, with a search for lower electronic states (108 atoms): 95 s on 16 vCPUs (Intel Xeon).", "RPBE single point on a slab in our DFT code, with a search for lower electronic states (108 atoms): 35 s on 16 vCPUs (AMD EPYC).", "rev-vdW-DF2 single point on a slab in our DFT code, with a search for lower electronic states (117 atoms): 347 s on 32 vCPUs (Intel Xeon).", "optB88-vdW single point on a slab in our DFT code, with a search for lower electronic states (117 atoms): 156 s on 32 vCPUs (AMD EPYC).", "RPBE single point on a slab in our DFT code, with a search for lower electronic states (117 atoms): 179 s on 32 vCPUs (Intel Xeon).", "rev-vdW-DF2 force constants of an adsorbate by finite differences in our DFT code, 2 runs (117 atoms): 1,055 to 2,394 s each on 16 vCPUs (Intel Xeon)."]}